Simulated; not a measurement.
{"formula": "Rb3ScNp2S6", "space_group": "C2/m", "property": "magnetic ground state among collinear orders", "method": {"name": "r²SCAN+rVV10", "program": "dft", "known_error": "On compounds of Ce, Yb and the actinides in our tests, it told rightly whether a magnet has a net moment or is an antiferromagnet in 29 of 41, and gave moments to 30 of 43 that have no magnetic order."}, "notes": ["The moments are spins alone, and a site's is that within a sphere whose radius is about 0.4 of its atom's shortest bond.", "The values with spin–orbit coupling rest on a further run, with no atom moved and the spins started along c. All the others leave it out. A small change in an actinide's spin doesn't show that the coupling matters little.", "A partly filled 5f shell has several states in r²SCAN, and a calculation can end in one that is up to 0.1 eV per atom above the lowest, with another gap and another ranking of the magnetic orders.", "The moments on neptunium are the spins alone, without the orbital moment, which opposes the spin and is usually as large or larger. The real moments on neptunium, and their order, may be quite different, or they may vanish.", "r²SCAN puts the filled 5f levels of neptunium too high and the empty ones too low, so the real gap may be much wider than r²SCAN's.", "The ground state's two gaps alone don't show whether spin–orbit coupling has inverted the bands.", "With spin–orbit coupling a gap in r²SCAN+rVV10 is usually too narrow, unless the bands are inverted, so it needn't be nearer the real one than the gap without."], "caution": "Some of these results are doubtful; see the notes after them.", "structure": {"cell": {"a": 7.033, "b": 12.181, "c": 7.936, "beta": 107.21}, "sites": [["Rb", "2a", 0, 0, 0], ["Rb", "4g", 0, 0.3308, 0], ["Sc", "2d", 0, 0.5, 0.5], ["Np", "4h", 0, 0.1664, 0.5], ["S", "4i", 0.2492, 0, 0.6928], ["S", "8j", 0.2215, 0.3424, 0.6917]], "relaxed_in": "r²SCAN+rVV10", "starting_structure": "a calculated one from the Alexandria database"}, "values": {"magnetic_order": "ferromagnetic", "kind_of_order_is_decided_in_this_method": false, "net_moment_μB_per_formula_unit": 8.0, "magnetisation_T": 0.29, "site_moments_μB": {"Sc": 0.06, "Np": 3.62}, "with_spin_orbit": {"sizes_of_spin_moments_μB": {"Np": 3.48}, "net_spin_moment_μB_per_formula_unit": 7.75}, "without_it_on_the_same_k_points": {"sizes_of_spin_moments_μB": {"Np": 3.62}, "net_spin_moment_μB_per_formula_unit": 8.0}, "list_of_orders": null}, "ground_state": {"method": "r²SCAN+rVV10", "program": "dft", "energy_above_hull_meV_per_atom": 12}, "notes_on_the_results": {"notes": ["The magnetic order is undecided, since the lowest states are too close to rank with confidence. One of them has opposed spins and no net moment, and the values are for another.", "This is the lowest state found from 12 collinear starts. With the full k-points, and relaxed only where that promised a gain, the best other state lies within 0.1 meV per Np of it. The gap depends on the order: in r²SCAN+rVV10 and on the same k-points, another state, with opposed spins and no net moment, has a gap that is 0.12 eV wider.", "The runs that ranked the magnetic orders may have filled the f orbitals differently, so the energies of the first, rougher runs aren't listed.", "A run with spin–orbit coupling can settle in several states, so it was started both afresh and from the saved density of a run without the coupling. The start from the density gives the values with the coupling, since it ended 161 meV per Np atom below the fresh start, which had no gap, or one under 0.05 eV. These starts can't rule out a still lower state. Each run that read the density was on the DFT code, and its time includes a repeat of the run that saved it."]}}